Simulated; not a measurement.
{"formula": "Mg4SnBi", "space_group": "C2/c", "property": "Mössbauer parameters", "of": {"nucleus": "119Sn"}, "method": {"name": "r²SCAN", "program": "dft", "known_error": "In our tests its isomer shifts missed 27 measured ones by 0.12 mm/s on average, and its splittings were typically a quarter off, and too large for tin(II)."}, "notes": ["The parameters are for atoms at rest. Velocities are for the γ ray of 23.87 keV. The splitting has the sign of eQVzz, for the excited level's tabulated quadrupole moment Q of −132 mb (Stone, IAEA, INDC(NDS)-0833, 2021).", "The isomer shift is against CaSnO₃ or SnO₂, from the density at the nucleus by a straight line that is fitted to the measured shifts of 27 sites. How well it ranks similar crystals hasn't been tested.", "Spin–orbit coupling is left out, which can move the gradients at and beside Sn and Bi. In our tests it moved some heavy elements' by next to nothing, and Bi's in Bi₂Se₃ by over half."], "values": {"sites": {"Sn": {"isomer_shift_mm_per_s": 1.87, "quadrupole_splitting_mm_per_s": 0.34, "Vzz_1e21_V_per_m2": -4.12, "asymmetry": 0.04, "Vzz_axis": "at 19° to its shortest bond (to Mg)"}}}, "structure": {"cell": {"a": 10.02, "b": 10.267, "c": 7.847, "beta": 129.62}, "sites": [["Mg", "8f", 0.1176, 0.1167, 0.4985], ["Mg", "8f", 0.1768, 0.3651, 0.7645], ["Sn", "4e", 0, 0.8706, 0.25], ["Bi", "4e", 0, 0.3782, 0.25]], "relaxed_in": "r²SCAN", "starting_structure": "a calculated one from the Alexandria database"}, "ground_state": {"method": "r²SCAN", "program": "dft", "energy_above_hull_meV_per_atom": 129, "magnetic_order": "none"}, "notes_on_the_results": {"notes": ["At Sn, a coarser mesh of k-points changes the quadrupole splitting by 0.04 mm/s.", "By Löwdin's projections, Sn's valence shell holds 1.72 s and 4.39 p electrons, of which the p orbital along the axis of Vzz holds 1.50 electrons, and the two across it 1.45 each on average. These counts move charge from anions to cations, so they compare only between sites with like neighbours, and to about 0.03 electron. In our tests an imbalance of under 0.2 electron followed the gradient poorly. In a few test crystals an s electron was worth about +3.6 mm/s of shift, and a p electron −0.4."]}, "run_times": {"this_property": ["r²SCAN single point with electric field gradients, 2 runs (12 atoms): 10 s (288 k-points) and 34 s (648 k-points) on 16 vCPUs (Intel Xeon).", "r²SCAN single point (12 atoms, 288 k-points): 15 s on 16 vCPUs (Intel Xeon).", "Together these used 16 vCPU-minutes."]}}